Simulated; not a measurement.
{"material": "amorphous SiO₂", "defect": "C in place of Si", "method": "These results are calculated by density functional theory, in the hybrid HSE06 unless a key names another functional. The film is modelled by 6 periodic cells, with no surface, which were chosen from 12 for a low energy, a wide gap and few dangling bonds. First the learned potential PET-MAD-S 1.6 quenched them from the melt at about 80 K/ps, with springs to keep hot anions from pairing. r²SCAN then aged each by keeping whichever of over 100 local disturbances lowered it, and r²SCAN+rVV10 relaxed it to zero stress. Plain r²SCAN then relaxed its atoms once more. Each site is a random Si atom of a cell. The film only relaxes about the defect, and isn't melted or annealed with it, so an impurity that was there during growth may be bonded otherwise. Our plane-wave PAW DFT code relaxed each charge at fixed volume and spin, first in r²SCAN (500 eV) from distorted starts and from the neighbouring charges' structures, and then in HSE06 (450 eV) from the best of those, at the k-point (¼, ¼, ¼), with Γ too for the band edges. Spin–orbit coupling and zero-point motion are left out. Charged cells have Kumagai and Oba's correction, and vertical levels that of Gake et al., both in our own code, with the film's dielectric constants from perturbation theory in r²SCAN, at Γ in one to three of its cells.", "known_error": "In our tests, mostly on vacancies, H and main-group guests in oxides and nitrides, a site's thermodynamic level in HSE06 moved by 0.05 eV in VASP at the same structures (root mean square), by 0.2 in a cell four times as large, and by 0.2 with 60% more starts, which moved a mean of six sites by 0.1. Most hardly moved, and a few by 1 eV or more. Those starts moved HSE06's vertical levels by 0.4 eV, and formation energies in both HSE06 and r²SCAN by 0.2, apart from two sites in Si₃N₄. Where we compared them, HSE06's gaps of such cells lay from about 1.5 eV under measured ones (SiO₂ and AlN) to about 1 over (Nb₂O₅), so whether a level near an edge is in a real film's gap isn't settled.", "check_against_measurements": "In HSE06, eleven vertical levels in amorphous oxides were 0.9 eV from measured absorption, photoemission and detrapping energies (root mean square), which misses our bar of 0.6, though an absorption also has the attraction that these leave out. The error in a change was 1.2 eV, against 2.1 for predicting none. HSE06's thermodynamic levels in two silicate glasses failed against redox potentials in melts: under 80% of pairs were in order, and changes were worse than predicting none. A melt compensates each charge and these cells don't, and the errors follow the defect's charge, by about 1 eV for each unit.", "warnings": ["Some of these results are doubtful; see the notes after them."], "definitions": "A level is the Fermi level at which two relaxed charges are equal in energy, whatever barrier lies between them. A vertical level keeps the atoms of its first charge, and has no attraction between electron and hole. Each method's edges are its own highest filled and lowest empty levels of the same cell with nothing added. They can be tail states, and they and the film's own traps can lie on the miscoordinated atoms that a fast quench leaves. U is the level at which a charge gains an electron less that at which it loses one. It is given only at sites where every carrier is on or beside the defect, and the spin on the C changes in both steps with no bond between anions made or broken, so its mean needn't be the difference of the mean levels. A carrier counts as spread if under about half of it lies in a sphere of 15 atoms' volume. So small a cell can't hold a shallow, hydrogen-like state. A state with no unpaired electron is spin-restricted. Each method has its own state of each charge, which is the lowest that it found, except that one with a spread carrier has to be 0.7 eV lower to count, and one with a carrier trapped elsewhere 0.5 eV. Charges that weren't tried can be lower, as the film itself can trap further carriers. A bond is any contact within 0.45 Å of the covalent radii's sum that no third atom bridges at over 80°. Formation energies have the Fermi level at the method's own valence edge, and exchange atoms with graphite and Si. They leave out what the glass itself gained, where undoing the defect shows a gain. If the C held all the change, its formal valence would be the charge plus 4. An atom's spin or share is that in its Voronoi cell.", "charges_tried": ["+1", "0", "−1", "−2"], "site": "5 of 6", "place_angstrom": [8.62, 11.03, -0.79], "bonds_of_the_Si_that_was_there_in_r2scan": "O at 1.59, O at 1.60, O at 1.61, O at 1.61 Å", "the_host_cells_atoms_by_number_of_bonds_in_r2scan": {"O": {"2": 72}, "Si": {"4": 36}}, "structure_before_relaxing_made_from_the_r2scan_host": {"lattice_angstrom": [[11.877, -0.06, -0.297], [-0.068, 11.385, -0.465], [-0.317, -0.476, 11.243]], "positions_angstrom": {"O1": [5.76, 6.25, 10.24], "O2": [6.48, -0.36, 7.38], "O3": [9.84, 4.15, 0.96], "O4": [4.8, 6.81, 7.69], "O5": [5.25, 3.54, -0.12], "O6": [11.4, 9.49, 7.95], "O7": [1.22, 1.02, 10.57], "O8": [0.94, 4.47, 8.99], "O9": [3.06, 2.71, 9.34], "O10": [4.76, 6.53, 3.7], "O11": [6.75, 5.13, 1.15], "O12": [8.39, 1.08, 6.36], "O13": [3.46, 5.29, 9.33], "O14": [11.2, 0.19, 5.59], "O15": [4.84, 10.05, 8.8], "O16": [8.43, 9.53, -0.23], "O17": [0.31, 7.93, 6.27], "O18": [10.52, 5.15, 7.31], "O19": [1.69, 4.62, 3.09], "O20": [1.73, 10.85, 5.32], "O21": [11.64, 9.66, 3.37], "O22": [7.74, 4.56, 10.16], "O23": [7.79, 10.16, 4.8], "O24": [3.38, 1.71, 6.04], "O25": [1.14, 8.69, 1.66], "O26": [3.09, -0.08, 7.99], "O27": [7.16, 10.96, 9.42], "O28": [11.54, 10.78, 1.01], "O29": [11.13, 3.67, 3.34], "O30": [5.88, 9.14, 3.41], "O31": [1.48, 3.14, 5.09], "O32": [8.21, 7.13, 0.59], "O33": [2.55, 6.49, 1.58], "O34": [5.38, 1.32, 9.15], "O35": [4.0, 4.14, 4.92], "O36": [0.9, 0.68, 3.74], "O37": [10.39, 8.42, 1.27], "O38": [9.08, 2.22, 2.79], "O39": [0.43, 2.06, 1.6], "O40": [10.5, 5.2, 9.89], "O41": [5.85, 4.47, 8.34], "O42": [8.43, 3.48, 5.41], "O43": [0.14, 6.98, 8.76], "O44": [8.76, 6.06, 5.4], "O45": [2.18, 11.55, 1.0], "O46": [9.72, 10.61, 9.69], "O47": [0.37, 5.49, 5.24], "O48": [2.37, 10.06, 9.78], "O49": [11.27, 2.87, 10.47], "O50": [2.61, 6.65, 6.09], "O51": [4.87, 4.12, 2.52], "O52": [2.78, 4.05, 7.15], "O53": [8.74, 4.79, 3.16], "O54": [9.83, 7.63, 7.18], "O55": [2.08, 3.88, 0.6], "O56": [8.58, 0.67, 0.89], "O57": [3.46, 8.61, 2.96], "O58": [8.94, 10.24, 7.17], "O59": [8.21, 9.15, 2.38], "O60": [2.93, 8.65, 7.65], "O61": [7.23, 0.16, 3.11], "O62": [4.5, 8.36, 5.51], "O63": [6.49, 4.88, 4.53], "O64": [12.04, 5.45, 0.88], "O65": [10.86, 0.6, 8.24], "O66": [10.53, 2.55, 6.63], "O67": [8.22, 3.13, 7.99], "O68": [8.02, 5.79, 7.86], "O69": [1.38, 7.4, 3.87], "O70": [1.12, 1.52, 7.31], "O71": [4.06, 1.26, -0.15], "O72": [6.72, 2.42, 1.75], "Si73": [2.38, 0.64, 6.76], "Si74": [1.17, 6.89, 5.38], "Si75": [8.08, 4.83, 4.62], "Si76": [5.0, 4.93, 3.92], "Si77": [8.91, 2.57, 6.63], "Si78": [0.38, 11.02, 4.43], "Si79": [1.68, 5.13, 1.58], "Si80": [2.34, -0.01, 11.17], "Si81": [4.96, 5.73, 8.9], "Si82": [11.41, 1.22, 6.86], "Si83": [0.97, 2.71, 0.21], "Si84": [2.16, 7.78, 2.51], "Si85": [0.64, 4.23, 4.26], "Si86": [2.52, 4.12, 8.73], "Si87": [3.27, 9.99, 8.44], "Si88": [7.87, 1.35, 2.16], "Si89": [11.62, 9.34, 1.76], "Si90": [11.41, 7.98, 7.39], "Si91": [5.91, 3.77, 1.33], "Si92": [10.19, 10.55, 8.15], "Si93": [7.47, 4.44, 8.57], "Si94": [5.99, -0.18, 8.91], "Si95": [4.7, 8.15, 3.91], "Si96": [9.28, 6.15, 6.92], "Si97": [3.75, 7.59, 6.74], "Si98": [-0.37, 5.43, 8.9], "Si99": [9.73, 3.69, 2.53], "Si100": [0.83, 0.6, 2.14], "Si101": [4.27, 1.99, 10.14], "Si102": [7.25, 6.03, -0.09], "Si103": [7.87, 10.96, 6.2], "Si104": [8.8, 8.56, 1.0], "Si105": [10.65, 4.21, 11.17], "Si106": [7.23, 10.04, 3.3], "Si107": [2.95, 3.27, 5.77], "C108": [8.62, 11.03, -0.79]}}, "gap_in_hse06_ev": 7.45, "gap_in_r2scan_ev": 6.3, "levels": [{"charges": "+1/0", "above_valence_edge_in_hse06_ev": 0.78, "below_conduction_edge_in_hse06_ev": 6.67, "above_valence_edge_in_r2scan_ev": -0.02, "notes_on_hse06": ["Here the spin changes on the atoms beside the C, and hardly on the C itself."]}, {"charges": "0/−1", "above_valence_edge_in_hse06_ev": 7.73, "below_conduction_edge_in_hse06_ev": -0.28, "above_valence_edge_in_r2scan_ev": 6.63, "notes_on_hse06": ["Here it lies above the conduction edge, so charge −1 is at best metastable."]}, {"charges": "−1/−2", "above_valence_edge_in_hse06_ev": 6.43, "below_conduction_edge_in_hse06_ev": 1.01, "above_valence_edge_in_r2scan_ev": 5.44}, {"charges": "0/−2", "above_valence_edge_in_hse06_ev": 7.08, "below_conduction_edge_in_hse06_ev": 0.37, "above_valence_edge_in_r2scan_ev": 6.03}], "vertical_levels": [{"from_charge": "+1", "to_charge": "0", "above_valence_edge_in_hse06_ev": 3.87, "below_conduction_edge_in_hse06_ev": 3.58}, {"from_charge": "−1", "to_charge": "0", "above_valence_edge_in_hse06_ev": 3.45, "below_conduction_edge_in_hse06_ev": 3.99}, {"from_charge": "−1", "to_charge": "−2", "above_valence_edge_in_hse06_ev": 9.13, "below_conduction_edge_in_hse06_ev": -1.68, "notes_on_hse06": ["Here it lies within the conduction band."]}], "u_by_charge_in_hse06_ev": {"−1": -1.29}, "states_in_hse06": [{"charge": "+1", "unpaired_electrons": 1, "carriers": "on or beside the defect", "lowest_of_the_charges_tried_at_fermi_levels": "below 0.78 eV", "formation_energy_in_r2scan_ev": 6.86, "correction_included_in_hse06_ev": 0.37, "bonds_of_the_added_C": "O at 1.26, O at 1.27, O at 1.27 Å", "atoms_with_most_spin": [{"atom": "O46", "spin": 0.92, "from_the_added_atom_angstrom": 2.6, "bonds": "Si at 1.65 Å"}], "other_minima": [{"uncorrected_energy_over_this_in_hse06_ev": 0.27, "unpaired_electrons": 1}, {"uncorrected_energy_over_this_in_hse06_ev": 0.64, "unpaired_electrons": 1}], "unpaired_electrons_tried_in_either_method": [1], "starts": {"HSE06": 3, "r²SCAN": 8}, "largest_force_ev_per_angstrom": 0.019, "relaxed_positions_of_atoms_that_moved_over_0.15_angstrom": {"O2": [6.54, -0.48, 7.61], "O6": [11.52, 9.42, 7.87], "O10": [4.78, 6.62, 3.85], "O11": [6.76, 5.29, 1.13], "O12": [8.34, 1.08, 6.61], "O15": [4.75, 10.0, 8.91], "O16": [8.22, 10.01, 0.15], "O22": [7.76, 4.8, 10.15], "O23": [7.73, 10.24, 4.92], "O27": [7.11, 10.5, 9.62], "O30": [5.8, 9.25, 3.49], "O32": [8.04, 7.44, 0.51], "O34": [5.52, 1.23, 9.37], "O37": [10.29, 8.62, 1.2], "O38": [9.15, 2.04, 2.45], "O44": [8.85, 5.93, 5.32], "O46": [9.8, 10.33, 9.69], "O51": [4.8, 4.35, 2.5], "O53": [8.67, 4.54, 3.14], "O56": [7.7, 0.77, 0.65], "O59": [8.18, 9.16, 2.58], "O62": [4.37, 8.49, 5.55], "O72": [6.66, 2.63, 2.04], "Si88": [7.68, 1.42, 2.22], "Si91": [5.9, 3.94, 1.41], "Si92": [10.3, 10.44, 8.12], "Si94": [5.95, -0.3, 9.07], "Si102": [7.19, 6.22, -0.11], "Si103": [7.88, 10.94, 6.35], "Si104": [8.7, 8.74, 1.15], "Si106": [7.17, 10.09, 3.44], "C108": [7.76, 11.04, -0.4]}}, {"charge": "0", "unpaired_electrons": 0, "lowest_of_the_charges_tried_at_fermi_levels": "above 0.78 eV and below 7.08 eV", "formation_energy_in_r2scan_ev": 6.85, "bonds_of_the_added_C": "O at 1.36, O at 1.37, O at 1.38, O at 1.39 Å", "unpaired_electrons_tried_in_either_method": [0], "starts": {"HSE06": 1, "r²SCAN": 12}, "largest_force_ev_per_angstrom": 0.042, "relaxed_positions_of_atoms_that_moved_over_0.15_angstrom": {"O6": [11.23, 9.35, 8.17], "O15": [4.89, 10.09, 8.94], "O16": [8.23, 9.76, -0.37], "O22": [7.78, 4.71, 10.08], "O27": [7.27, 10.99, 9.55], "O28": [11.66, 10.91, 0.97], "O32": [8.17, 7.34, 0.43], "O37": [10.36, 8.67, 1.04], "O38": [9.22, 2.06, 2.58], "O39": [0.61, 2.16, 1.73], "O44": [8.9, 5.91, 5.27], "O46": [9.45, 10.52, 9.79], "O51": [5.11, 4.07, 2.55], "O53": [8.54, 4.53, 3.11], "O56": [8.69, 0.52, 0.7], "O61": [7.23, 0.17, 2.95], "O63": [6.47, 4.86, 4.71], "O65": [10.78, 0.44, 8.32], "O66": [10.5, 2.44, 6.77], "O68": [8.02, 5.71, 7.68], "O70": [1.08, 1.4, 7.4], "O72": [6.9, 2.43, 1.52], "Si82": [11.37, 1.09, 6.96], "Si88": [7.95, 1.26, 1.95], "Si91": [6.07, 3.81, 1.28], "Si92": [10.02, 10.44, 8.26], "Si94": [6.07, -0.19, 9.05], "Si96": [9.33, 6.04, 6.81], "Si100": [0.95, 0.66, 2.21], "Si102": [7.26, 6.16, -0.17], "Si104": [8.75, 8.78, 0.84]}}, {"charge": "−1", "unpaired_electrons": 1, "carriers": "on or beside the defect", "formation_energy_in_r2scan_ev": 13.47, "correction_included_in_hse06_ev": 0.49, "bonds_of_the_added_C": "O at 1.34, O at 1.35, O at 1.35 Å", "atoms_with_most_spin": [{"atom": "C108", "spin": 0.66}], "other_minima": [{"uncorrected_energy_over_this_in_hse06_ev": 0.18, "unpaired_electrons": 1}], "unpaired_electrons_tried_in_either_method": [1], "starts": {"HSE06": 2, "r²SCAN": 12}, "largest_force_ev_per_angstrom": 0.02, "relaxed_positions_of_atoms_that_moved_over_0.15_angstrom": {"O2": [6.55, -0.45, 7.58], "O6": [11.53, 9.51, 7.71], "O16": [7.98, 9.7, -0.19], "O22": [7.77, 4.72, 10.14], "O27": [7.17, 10.9, 9.63], "O32": [8.12, 7.31, 0.57], "O37": [10.25, 8.65, 1.17], "O38": [9.13, 2.11, 2.63], "O46": [9.96, 10.16, 9.79], "O53": [8.68, 4.63, 3.14], "O56": [8.3, 0.49, 0.9], "O59": [8.15, 9.28, 2.42], "O61": [7.13, 0.26, 3.25], "Si92": [10.25, 10.42, 8.31], "Si94": [6.02, -0.24, 9.08], "Si104": [8.65, 8.78, 0.97], "C108": [7.57, 10.98, -0.33]}}, {"charge": "−2", "unpaired_electrons": 0, "carriers": "on or beside the defect", "lowest_of_the_charges_tried_at_fermi_levels": "above 7.08 eV", "formation_energy_in_r2scan_ev": 18.91, "correction_included_in_hse06_ev": 1.75, "bonds_of_the_added_C": "O at 1.20, O at 1.35, Si at 1.90 Å", "unpaired_electrons_tried_in_either_method": [0, 2], "starts": {"HSE06": 1, "r²SCAN": 20}, "largest_force_ev_per_angstrom": 0.032, "relaxed_positions_of_atoms_that_moved_over_0.15_angstrom": {"O1": [5.61, 6.61, 10.22], "O2": [6.75, -0.53, 7.99], "O5": [5.3, 3.76, -0.13], "O6": [11.57, 9.46, 7.72], "O10": [4.8, 6.57, 3.89], "O11": [6.74, 5.56, 1.07], "O12": [8.22, 1.18, 6.82], "O16": [8.84, 10.54, 1.02], "O17": [0.31, 7.82, 6.14], "O22": [7.83, 5.26, 10.15], "O23": [7.43, 10.44, 5.04], "O27": [6.57, 11.02, 10.31], "O29": [11.12, 3.44, 3.27], "O30": [5.76, 9.22, 3.5], "O32": [7.94, 7.9, 0.52], "O37": [10.34, 8.46, 1.49], "O38": [9.36, 1.72, 2.36], "O41": [5.9, 4.68, 8.48], "O42": [8.37, 3.42, 5.65], "O44": [8.91, 5.91, 5.2], "O46": [9.72, 10.01, 9.64], "O47": [0.35, 5.37, 5.15], "O51": [4.94, 4.37, 2.43], "O53": [8.73, 4.28, 3.19], "O54": [9.89, 7.61, 6.97], "O56": [8.38, 1.81, -0.67], "O58": [9.17, 10.2, 6.98], "O59": [8.2, 9.0, 2.92], "O62": [4.29, 8.48, 5.52], "O65": [10.91, 0.47, 8.38], "O66": [10.48, 2.49, 6.88], "O67": [8.28, 3.38, 8.27], "O68": [8.0, 5.91, 7.63], "O69": [1.41, 7.26, 3.81], "O71": [4.07, 1.41, -0.06], "O72": [7.0, 2.83, 1.71], "Si75": [8.12, 4.61, 4.62], "Si77": [8.86, 2.62, 6.95], "Si81": [4.92, 5.91, 8.92], "Si82": [11.37, 1.15, 7.02], "Si85": [0.6, 4.09, 4.18], "Si88": [8.23, 0.63, 1.85], "Si91": [6.1, 4.02, 1.29], "Si92": [10.25, 10.35, 8.25], "Si93": [7.52, 4.75, 8.65], "Si94": [5.93, -0.17, 9.3], "Si96": [9.33, 6.14, 6.74], "Si99": [9.72, 3.32, 2.37], "Si101": [4.31, 2.13, 10.23], "Si102": [7.19, 6.59, -0.08], "Si103": [7.89, 10.99, 6.48], "Si104": [8.8, 8.98, 1.41], "Si106": [7.14, 10.08, 3.51], "C108": [7.77, 12.38, -0.43]}}], "notes_on_the_results": {"warnings": ["HSE06 often shares a hole between two O in silica, as at five of our six sites of Al there, where spin resonance finds it on one."]}}